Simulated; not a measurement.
{"formula": "Rb3Zr2P5S18", "space_group": "Cc", "property": "effective masses", "method": {"name": "r²SCAN+rVV10 without spin–orbit coupling or phonons, as the bare bands' conductivity masses, averaged over each edge's carriers at 300 K", "program": "The DFT code and BoltzTraP2 26.3.1", "known_error": "We have no test on bands as narrow as its holes', whose masses depend strongly on the functional, and whose real carriers often hop as small polarons, while in our tests the electrons' masses of 12 semiconductors were 8% off HSE06's."}, "notes": ["A carrier's mass is the harmonic mean over directions.", "The distance to the next band is the least at one k-point, among the states within 0.1 eV of the edge.", "A density-of-states mass gives the effective density of states at 300 K, and can lie under the conductivity mass where a band isn't parabolic.", "Values are capped at 50 mₑ. A heavier mass is only rough, and the interpolation's noise can make it far too light.", "Coordinates of k are in the reciprocal axes of the conventional cell.", "The remaining notes are on the crystal's structure and ground state.", "The gap in r²SCAN+rVV10 is typically 20 to 30% too narrow, by our tests."], "structure": {"cell": {"a": 9.371, "b": 9.674, "c": 33.649, "beta": 95.98}, "sites": [["Rb", "4a", 0, 0.1003, 0], ["Rb", "4a", 0.0302, 0.4215, 0.2056], ["Rb", "4a", 0.4466, 0.1067, 0.8887], ["Zr", "4a", 0.0959, 0.058, 0.7896], ["Zr", "4a", 0.4772, 0.2992, 0.0973], ["P", "4a", 0.0636, 0.2144, 0.8757], ["P", "4a", 0.0677, 0.1305, 0.6931], ["P", "4a", 0.1029, 0.2729, 0.5113], ["P", "4a", 0.1797, 0.4666, 0.0786], ["P", "4a", 0.2709, 0.2265, 0.3088], ["S", "4a", 0.0542, 0.2176, 0.3027], ["S", "4a", 0.0715, 0.0082, 0.8655], ["S", "4a", 0.1394, 0.2899, 0.9278], ["S", "4a", 0.1509, 0.2931, 0.8277], ["S", "4a", 0.1446, 0.5077, 0.0161], ["S", "4a", 0.163, 0.2215, 0.4589], ["S", "4a", 0.1802, 0.2382, 0.7386], ["S", "4a", 0.1867, 0.2595, 0.0848], ["S", "4a", 0.1869, 0.1031, 0.6463], ["S", "4a", 0.2061, 0.1711, 0.5587], ["S", "4a", 0.3247, 0.3925, 0.277], ["S", "4a", 0.3357, 0.2397, 0.371], ["S", "4a", 0.3507, 0.0434, 0.2903], ["S", "4a", 0.3761, 0.4535, 0.5978], ["S", "4a", 0.3906, 0.2639, 0.1697], ["S", "4a", 0.3947, 0.2479, 0.0216], ["S", "4a", 0.5209, 0.4481, 0.7192], ["S", "4a", 0.5183, 0.0367, 0.1089]], "relaxed_in": "r²SCAN+rVV10", "starting_structure": "a measured one from the Crystallography Open Database"}, "values": {"electron_mass_mₑ": 2.7, "electron_masses_by_direction_mₑ": {"along b": 1.7, "along a": 1.8, "normal to the ab plane": "over 50"}, "electron_density_of_states_mass_mₑ": 5.4, "effective_density_of_conduction_states_at_300_K_per_cm3": 3.2e+20, "conduction_bottom_at": "zone-boundary point k = (0.5, 0.5, −0.5)", "distance_to_the_next_conduction_band_eV": 0.0, "hole_mass_mₑ": 7.1, "hole_masses_by_direction_mₑ": {"along b": 4.4, "along a": 5.2, "normal to the ab plane": "over 50"}, "hole_density_of_states_mass_mₑ": 6.3, "effective_density_of_valence_states_at_300_K_per_cm3": 3.9e+20, "valence_top_at": "zone-boundary point k = (0, 1, 0)", "distance_to_the_next_valence_band_eV": 0.0}, "ground_state": {"method": "r²SCAN+rVV10", "program": "dft", "energy_above_hull_meV_per_atom": 0, "magnetic_order": "none"}, "notes_on_the_results": {"notes": ["Electrons, whose edge lies at the zone-boundary point k = (0.5, 0.5, −0.5): 1.74 mₑ along b, 1.81 along a and over 940 normal to the ab plane, with a harmonic mean of 2.66. Their density-of-states mass, with all bands and valleys, is 5.45 mₑ. At the edge's own wavevector, the next band lies 0.09 eV higher. Among the states within 0.1 eV of the edge, that vertical distance falls to zero.", "The valence band comes within 0.02 eV of its top at the zone-boundary point k = (0.5, 0.5, −0.5) too.", "Holes, whose edge lies at the zone-boundary point k = (0, 1, 0): 4.44 mₑ along b, 5.15 along a and 270 normal to the ab plane, with a harmonic mean of 7.09. Their band comes within 0.02 eV of that edge at the zone-boundary point k = (0.5, 0.5, −0.5), where the gap counts as direct. Their density-of-states mass, with all bands and valleys, is 6.25 mₑ. At the edge's own wavevector, the next band lies 0.01 eV lower. Among the states within 0.1 eV of the edge, that vertical distance falls to zero."]}, "run_times": {"this_property": ["r²SCAN+rVV10 single point with band energies, 7 runs (56 atoms, 15 k-points): from 19 s (bands at 1 k-point) to 9.7 min (bands at 320 k-points) on 16 vCPUs (AMD EPYC), summing to 28 min.", "BoltzTraP2, band interpolation and Boltzmann transport (56 atoms, 15 bands, 349 irreducible k-points): 7 s on 4 vCPUs (AMD EPYC).", "Together these used 7.5 vCPU-hours."]}}